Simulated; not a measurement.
{"formula": "CaMnZr2N4", "space_group": "Cmcm", "property": "plasma frequency and Fermi velocity", "method": {"name": "r²SCAN", "program": "The DFT code and BoltzTraP2 26.3.1", "known_error": "In our tests on 28 metals, its plasma frequencies missed the measured ones by 13% in the median and were mostly too high, most of all in the magnets Fe and FeSn, at 1.7 and 2.6 times the measured."}, "notes": ["BoltzTraP2 interpolated the bands from 729 irreducible k-points. The sums over the Fermi surface are at 300 K, without spin–orbit coupling, averaged over magnetic domains. The plasma frequency is Drude's, unscreened. All electrons are taken to have one mean free path λ, which isn't calculated. Correlations that make electrons heavier are left out.", "These are the figures of the magnetic order that is given, and can change much with that order.", "The remaining notes are on the crystal's structure and ground state.", "r²SCAN can give a metal moments that are too large, or that the real one lacks, and can choose the wrong order."], "caution": "Some of these results are doubtful; see the notes after them.", "structure": {"cell": {"a": 3.261, "b": 11.048, "c": 11.399}, "sites": [["Ca", "4c", 0, 0.1014, 0.25], ["Mn", "4c", 0, 0.8363, 0.25], ["Zr", "8f", 0, 0.367, 0.0476], ["N", "4a", 0, 0, 0], ["N", "4c", 0, 0.4358, 0.25], ["N", "8f", 0, 0.2615, 0.6075]], "relaxed_in": "r²SCAN", "starting_structure": "a calculated one from the Alexandria database"}, "values": {"plasma_frequency_eV": 1.02, "rms_fermi_velocity_1e5_m_per_s": 2.03, "resistivity_times_mean_free_path_1e-16_ohm_m2": 106, "lowest_plasma_frequency_eV": 0.73, "highest_plasma_frequency_eV": 1.35, "resistivity_times_mean_free_path_along_best_axis_1e-16_ohm_m2": 72.9, "resistivity_times_mean_free_path_along_worst_axis_1e-16_ohm_m2": 153}, "ground_state": {"method": "r²SCAN", "program": "dft", "energy_above_hull_meV_per_atom": 72, "magnetic_order": "antiferromagnetic"}, "notes_on_the_results": {"notes": ["The plasma frequency is 1.35 eV along a, 0.89 along b and 0.73 along c, with a root mean square of 1.02. On their own k-mesh, these sums have 0.13 states per eV and atom at the Fermi level.", "The resistivity times λ is 72.9 × 10⁻¹⁶ Ω m² along a, 124 along b and 153 along c, with a harmonic mean of 106.", "In this method it has few carriers, whose number rests on a slight overlap of the bands, so these figures are only rough.", "The remaining notes are on the crystal's structure and ground state.", "The ground state's bands, in r²SCAN, touch or overlap only slightly, and that functional can close a real gap."]}, "run_times": {"this_property": ["r²SCAN single point with band energies, 6 runs (32 atoms, 320 k-points, spin-polarised): from 2.1 min (bands at 99 k-points) to 3.9 min (bands at 320 k-points) on 16 vCPUs (AMD EPYC), summing to 19 min.", "BoltzTraP2, band interpolation and Boltzmann transport, 3 runs (32 atoms, 10 bands): from 3 s (99 irreducible k-points) to 7 s (729 irreducible k-points) on 4 vCPUs (Intel Xeon), summing to 15 s.", "Together these used 5.2 vCPU-hours."]}}